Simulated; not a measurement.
{"formula": "PrRhIn", "space_group": "P-62m", "property": "optical response and colour of a metal", "method": {"name": "r²SCAN", "program": "our DFT code", "known_error": "In our tests on 21 metals, its reflectance near 633 nm missed the measured one by 4 percentage points in the median, but by 19 to 28 in copper, TiN and AuAl₂, and in an earlier test by 38 in VN."}, "notes": ["The spectrum is that of independent particles, without local fields or spin–orbit coupling. The free electrons' damping isn't calculated, but taken as 0.1 eV. The transitions between bands are smeared by 0.1 eV, and their lifetimes, which would smooth peaks and dips, are left out.", "A reflectance is a flat surface's at normal incidence, and the colour is that of its mirror reflection in daylight. They and ε are means over polarisations. The film is free-standing and has that mean ε, and the sunlight is AM1.5G. The sphere is far smaller than the wavelength, and a value for a range is a mean over photon energy. The dip is the lowest clear local minimum from 390 to 750 nm, and its place is only rough.", "The 4f electrons of Pr are held in the core, so every transition from or to them is missing.", "The lowest plasmon is taken as the first energy at which ε₁ rises through zero with an ε₂ under 2, or under 5 if that zero is sharp. The strongest peak of energy loss can lie far higher. Over 8 eV ε₁ often grazes zero, so the plasmon can be many eV wide, and another zero could have counted. Its energy hasn't been tested against measurement.", "The remaining notes are on the crystal's structure and ground state.", "A real form can lie above another if it is made at high pressure or temperature. DFT can also misrank two forms, as r²SCAN puts rutile above anatase, and hcp Co above bcc.", "Pr is calculated as trivalent, with its 4f electrons held in the core, so their moment and levels are left out. Its PAW file is pslibrary's, regenerated with an added f projector that was set by agreement with VASP."], "caution": "The crystal's structure or ground state is in some doubt; see the notes after the results.", "values": {"unscreened_plasma_energy_of_free_electrons_eV": 3.35, "least_unscreened_plasma_energy_over_polarisations_eV": 2.82, "polarisation_of_plasmon_and_onset": "along c", "lowest_plasmon_eV": 12.74, "interband_onset_eV": null, "reflectance_percent": {"450 nm": 57, "550 nm": 53, "633 nm": 49, "650 nm": 48}, "permittivity_at_633_nm": {"ε1": 3.0, "ε2": 17}, "dip_in_reflectance": {"wavelength_nm": 690, "reflectance_percent": 47}, "interband_ε2": {"0.5 eV": 96, "0.75 eV": 57, "1 eV": 32, "1.25 eV": 27, "1.5 eV": 19, "2 eV": 17, "3 eV": 13, "5 eV": 5.9}, "colour_CIELAB": {"L*": 77, "a*": -2, "b*": -5, "C*": 5}, "sunlight_absorbed_by_an_opaque_piece_percent": 41, "daylight_through_a_10_nm_film_percent": 23, "width_of_hyperbolic_range_eV": 0.0, "absorption_of_a_small_sphere_in_water_um2_per_um3": {"400 to 700 nm": 15, "700 to 1350 nm": 6.5}, "mean_interband_ε2_from_800_to_2500_nm": 42}, "structure": {"cell": {"a": 7.628, "c": 4.064}, "sites": [["Pr", "3f", 0.4117, 0, 0], ["Rh", "1a", 0, 0, 0], ["Rh", "2d", "1/3", "2/3", 0.5], ["In", "3g", 0.7517, 0, 0.5]], "relaxed_in": "r²SCAN", "starting_structure": "a calculated one from the Materials Project"}, "ground_state": {"method": "r²SCAN", "program": "our DFT code", "energy_above_hull_meV_per_atom": 7, "magnetic_order_without_4f_moments": "none"}, "notes_on_the_results": {"notes": ["The free electrons' plasma energy is 3.35 eV (2.8 across c and 4.2 along c). The plasmon is given for light polarised along c, where the crystal conducts best. That polarisation's ε₁ first rises through zero at 1.45 eV, but with an ε₂ of 20 that is too damped to count as a plasmon. The lowest zero that is sharp, or has little loss, is the plasmon at 12.74 eV.", "Up to 8 eV, the mean ε₂ of the transitions between bands has a local peak of 21 at 2.3 eV. For light polarised along c, the ε₂ of the transitions between bands is already over 1 at 0.3 eV, the lowest energy that is looked at, so no onset is given. A clear window, in which it stays under 1 just above the plasmon, is looked for only where the plasmon lies under 5 eV.", "At 633 nm, depending on the polarisation, it reflects 47% across c and 52% along c, a contrast of 5 points.", "Between 0.5 and 5 eV, a small sphere of it in water absorbs with its most prominent peak at 1.72 eV, where its cross-section for each volume is 12 μm² per μm³ and ε is −2.0 + 13i for the polarisation that absorbs most. By 5 eV that cross-section has risen further, to 87. The sphere's plasmon needs ε₁ near −3.5 and a small ε₂.", "From 1.45 eV to 1.77 eV, ε₁ is negative for one polarisation and positive for another, and that is the widest of several such stretches. But to count as hyperbolic it has to be larger in size than ε₂ in both, and no such range is 0.05 eV wide. Within that stretch it comes nearest at 1.71 eV, where ε is −2.5 + 13i across c and 3.7 + 19i along c.", "The remaining notes are on the crystal's structure and ground state.", "The crystal lies 7 meV per atom above another structure of this formula, one built by analogy with a form of PrRhAl, in space group Pnma."]}, "run_times": {"this_property": ["Our DFT code, r²SCAN single point with independent-particle optics (9 atoms, 396 k-points, 88 empty bands): 20 min on 4 vCPUs (AMD EPYC)."]}}